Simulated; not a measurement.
{"material": "amorphous Ga₀.₅Ta₀.₅O₁.₄₅N₀.₃₆ on GaN", "family": "amorphous insulators on GaN and silicon carbide", "design": {"channel": "GaN", "host": "Ga", "guest": "Ta", "share": 0.5, "nitrogen": 0.2}, "what": "band alignment of amorphous Ga₀.₅Ta₀.₅O₁.₄₅N₀.₃₆ on GaN(0001)", "method": "The line-up is the mean of 10 stacks in r²SCAN, and the insulator's edges are the median of 6 vibrating cells in dielectric-dependent PBE0. All were quenched with the learned potential PET-MAD. The channel's edges are HSE06's, with spin–orbit coupling. The code is our DFT code, but for the channel's lattice and spin–orbit shift and the permittivity, which are VASP's. The interfaces are abrupt, with no interlayer. A stack has a gap if r²SCAN gives it over 0.3 eV at its one k-point. The others are averaged in, and the barriers are unsound if they are the majority. The optical permittivity is from r²SCAN in VASP.", "check_against_measurements": {"summary": "Barriers for holes were compared with 18 photoemission values from three groups, mostly of simple oxides on GaN. A change of insulator within one group's values was 0.63 eV off, against 1.03 eV for predicting no change, but among the metal oxides alone it was hardly better than predicting no change. Barriers for electrons failed the same check (1.6 eV off, no better than no change), and oxynitrides, the interface's own dipole and the other properties are unchecked.", "properties": {"barrier for holes": {"bar": "missed, with an error in a change of 0.63 eV, where 0.5 was allowed and predicting no change gives 1.03", "least_change_taken_as_resolved": "0.65 eV"}}, "failed": {"barrier for electrons": "an error in a change of 1.63 eV, against a bar of 0.50 and 1.60 for predicting no change"}}, "known_limit": "Against 12 measured cases on GaN and SiC, ten of this method's conduction edges were within about 0.8 eV, as often high as low. MgO's was about 3 eV too low, and that of an oxide of Al and Ti 1.5 eV too high. So a change in the barrier for electrons between insulators was no better than predicting none.", "caveats": ["By our own rule, a cell is partly crystallised if its cations' strongest Bragg peak is over half a perfect crystal's. Glassy ones have 0.15 to 0.4 of it, and some lie between.", "The hybrid's gaps of these glasses can miss those of real films by about 2 eV either way. Silica's is 9.9 eV against a measured 8.9 (Afanas'ev and Stesmans, 2000), and MgO's barriers on GaN are 2.3 eV for holes and 0.1 for electrons, against a measured 1.2 and 2.8 (Supardan and colleagues, 2019)."], "against_photoemission": "This very pair wasn't compared. In the check's Ga₂O₃ on GaN, the insulator's conduction edge over the channel's valence edge is 0.38 eV below one group's measured value, and the barrier for holes is within 0.1 eV of one group's measured value. In the check's Ta₂O₅ on GaN, the insulator's conduction edge over the channel's valence edge is 0.78 eV above one group's measured value, and the barrier for holes is 0.44 eV above one group's measured value. Nitrogen moves the valence edge, and this design may miss by another amount.", "percent_of_stacks_with_a_gap": 100.0, "channel_gap_ev": 3.154, "values": {"electron_barrier_ev": 1.384, "hole_barrier_ev": 0.141, "insulator_gap_ev": 4.679, "density_g_cm3": 6.294, "optical_permittivity": 4.034}, "standard_errors_of_sampling": {"electron_barrier_ev": 0.122, "hole_barrier_ev": 0.101, "insulator_gap_ev": 0.143, "density_g_cm3": 0.096, "optical_permittivity": 0.05}, "partly_crystallised_but_counted_with_the_rest": {"stacks": "1 of 10", "cells_of_the_glass": "0 of 6"}, "definitions": "The barrier for holes is the channel's valence edge less the insulator's, and that for electrons is the insulator's conduction edge less the channel's. By our own rule, the glass's valence edge passes over one filled level for every 20 anions, which in oxides usually puts it 0.2 to 0.7 eV under the highest, and with nitrogen can put it further. Its conduction edge passes over up to as many empty levels that are spread over fewer than ten atoms.", "run_times": ["r²SCAN and HSE06 on the channel's crystal in our DFT code (4 atoms): 11 s on 16 vCPUs (Intel Xeon).", "melt, quench and vibrations of the glass with PET-MAD, 6 runs (107 atoms): 861 to 2,246 s each on 4 vCPUs (AMD EPYC, Intel Xeon).", "r²SCAN relaxation of the glass in our DFT code, 6 runs (107 atoms): 145 to 1,886 s each on 16 vCPUs (AMD EPYC).", "levels of the glass in our DFT code, once with HSE06 and twice with dielectric-dependent PBE0, 6 runs (107 atoms): 310 to 446 s each on 16 vCPUs (AMD EPYC, Intel Xeon).", "melt and quench of the insulator on the channel with PET-MAD, 10 runs (289 atoms): 1,033 to 3,364 s each on 16 vCPUs (AMD EPYC).", "r²SCAN relaxation of the stack in our DFT code, 10 runs (379 atoms): 379 to 850 s each on 16 vCPUs (AMD EPYC, Intel Xeon)."]}